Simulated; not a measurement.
{"formula": "YAuSnSeS2", "space_group": "Cmcm", "property": "infrared spectrum", "method": {"name": "r²SCAN+rVV10, from the harmonic vibrations at Γ and the Born charges, with the response to a field in r²SCAN", "program": "dft", "known_error": "In our tests of r²SCAN on 200 measured infrared and Raman lines of 41 crystals, half of the frequencies were within 1.6% and nine in ten within 7%, soft ones worst, but no intensity was compared with a measurement."}, "notes": ["By symmetry, the optical modes are 5Ag + 4B1g + B2g + 5B3g, seen in Raman spectra alone; 6B1u + 6B2u + 4B3u, seen in infrared spectra alone; and 2Au, seen in neither.", "Only a few kinds of bond are examined in naming a mode's motion, so it may also stretch others.", "The lines are at their harmonic, transverse frequencies, and a negative one is imaginary. Stability away from Γ wasn't calculated. Intensities are areas, averaged over directions and for a mole of the formula as it's written. A relative one has the largest as 100, and is null where symmetry forbids the line. Brackets give the direction of the field that is absorbed. Only the main shares of the kinetic energy are given.", "The values leave out spin–orbit coupling."], "caution": "Some of these results are doubtful; see the notes after them.", "structure": {"cell": {"a": 4.072, "b": 14.024, "c": 10.43}, "sites": [["Y", "4a", 0, 0, 0], ["Au", "4c", 0, 0.3531, 0.25], ["Sn", "4c", 0, 0.7028, 0.25], ["Se", "4c", 0, 0.0676, 0.25], ["S", "8f", 0, 0.3684, 0.0257]], "relaxed_in": "r²SCAN+rVV10", "starting_structure": "a calculated one from the Open Quantum Materials Database"}, "values": {"infrared_active_lines": 16, "strongest_line_cm-1": null, "as_calculated_for_the_unstable_structure": {"strongest_line_cm-1": 307, "its_intensity_km_per_mol": 481, "total_intensity_km_per_mol": 2755, "highest_polar_longitudinal_frequency_cm-1": 340, "lines": [{"frequency_cm-1": -52, "symmetry": "B1u (∥ c)", "relative_intensity": 30, "raman_active": false, "kinetic_energy": "Sn 74%"}, {"frequency_cm-1": -10, "symmetry": "B3g", "relative_intensity": null, "raman_active": true, "kinetic_energy": "Sn 95%"}, {"frequency_cm-1": 24, "symmetry": "Au", "relative_intensity": null, "raman_active": false, "kinetic_energy": "Y 65%, S 35%"}, {"frequency_cm-1": 35, "symmetry": "B3u (∥ a)", "relative_intensity": 1, "raman_active": false, "kinetic_energy": "Y 51%, S 21%, Au 18%"}, {"frequency_cm-1": 44, "symmetry": "B1g", "relative_intensity": null, "raman_active": true, "kinetic_energy": "Au 71%, Sn 20%", "motion": "shifts AuS₂ groups"}, {"frequency_cm-1": 46, "symmetry": "Ag", "relative_intensity": null, "raman_active": true, "kinetic_energy": "Au 76%", "motion": "shifts AuS₂ groups"}, {"frequency_cm-1": 50, "symmetry": "B3g", "relative_intensity": null, "raman_active": true, "kinetic_energy": "Au 77%, S 19%", "motion": "shifts AuS₂ groups"}, {"frequency_cm-1": 53, "symmetry": "B1u (∥ c)", "relative_intensity": 11, "raman_active": false, "kinetic_energy": "Y 54%, S 40%"}, {"frequency_cm-1": 63, "symmetry": "B1g", "relative_intensity": null, "raman_active": true, "kinetic_energy": "Sn 51%, Au 29%, Se 20%"}, {"frequency_cm-1": 69, "symmetry": "B3u (∥ a)", "relative_intensity": 2, "raman_active": false, "kinetic_energy": "Au 46%, Sn 38%, Se 16%"}, {"frequency_cm-1": 70, "symmetry": "B2u (∥ b)", "relative_intensity": 2, "raman_active": false, "kinetic_energy": "Au 55%, Y 29%"}, {"frequency_cm-1": 80, "symmetry": "B1u (∥ c)", "relative_intensity": 6, "raman_active": false, "kinetic_energy": "Y 38%, Au 34%, Se 23%"}, {"frequency_cm-1": 84, "symmetry": "B2u (∥ b)", "relative_intensity": 1, "raman_active": false, "kinetic_energy": "Se 36%, Y 28%, Sn 18%"}, {"frequency_cm-1": 92, "symmetry": "Ag", "relative_intensity": null, "raman_active": true, "kinetic_energy": "Sn 45%, Se 31%, Au 24%"}, {"frequency_cm-1": 120, "symmetry": "B3u (∥ a)", "relative_intensity": 76, "raman_active": false, "kinetic_energy": "Se 66%, Sn 34%"}, {"frequency_cm-1": 123, "symmetry": "B1g", "relative_intensity": null, "raman_active": true, "kinetic_energy": "Se 71%, Sn 29%"}, {"frequency_cm-1": 158, "symmetry": "Ag", "relative_intensity": null, "raman_active": true, "kinetic_energy": "Se 58%, Sn 40%"}, {"frequency_cm-1": 158, "symmetry": "B2u (∥ b)", "relative_intensity": 56, "raman_active": false, "kinetic_energy": "Sn 55%, Se 36%"}, {"frequency_cm-1": 190, "symmetry": "B2u (∥ b)", "relative_intensity": 14, "raman_active": false, "kinetic_energy": "Y 81%", "motion": "stretches Y–Se"}, {"frequency_cm-1": 198, "symmetry": "Au", "relative_intensity": null, "raman_active": false, "kinetic_energy": "S 65%, Y 35%", "motion": "turns AuS₂ groups"}, {"frequency_cm-1": 199, "symmetry": "B2g", "relative_intensity": null, "raman_active": true, "kinetic_energy": "S 100%", "motion": "turns AuS₂ groups"}, {"frequency_cm-1": 203, "symmetry": "B3g", "relative_intensity": null, "raman_active": true, "kinetic_energy": "Se 93%", "motion": "stretches Y–Se"}, {"frequency_cm-1": 204, "symmetry": "B3u (∥ a)", "relative_intensity": 94, "raman_active": false, "kinetic_energy": "S 67%, Y 32%", "motion": "stretches Y–S"}, {"frequency_cm-1": 206, "symmetry": "B1g", "relative_intensity": null, "raman_active": true, "kinetic_energy": "S 100%", "motion": "turns AuS₂ groups"}, {"frequency_cm-1": 218, "symmetry": "B1u (∥ c)", "relative_intensity": 16, "raman_active": false, "kinetic_energy": "S 52%, Y 34%", "motion": "stretches Y–S"}, {"frequency_cm-1": 232, "symmetry": "B3g", "relative_intensity": null, "raman_active": true, "kinetic_energy": "S 91%", "motion": "turns AuS₂ groups"}, {"frequency_cm-1": 235, "symmetry": "B2u (∥ b)", "relative_intensity": 91, "raman_active": false, "kinetic_energy": "S 56%, Y 41%", "motion": "stretches Y–S"}, {"frequency_cm-1": 235, "symmetry": "B1u (∥ c)", "relative_intensity": 68, "raman_active": false, "kinetic_energy": "Y 46%, Se 42%", "motion": "stretches Y–Se"}, {"frequency_cm-1": 245, "symmetry": "Ag", "relative_intensity": null, "raman_active": true, "kinetic_energy": "S 98%", "motion": "bends AuS₂ groups"}, {"frequency_cm-1": 307, "symmetry": "B1u (∥ c)", "relative_intensity": 100, "raman_active": false, "kinetic_energy": "S 78%, Au 18%", "motion": "stretches Au–S antisymmetrically"}, {"frequency_cm-1": 318, "symmetry": "Ag", "relative_intensity": null, "raman_active": true, "kinetic_energy": "S 100%", "motion": "stretches Au–S symmetrically"}, {"frequency_cm-1": 321, "symmetry": "B3g", "relative_intensity": null, "raman_active": true, "kinetic_energy": "S 81%, Au 16%", "motion": "stretches Au–S antisymmetrically"}, {"frequency_cm-1": 327, "symmetry": "B2u (∥ b)", "relative_intensity": 5, "raman_active": false, "kinetic_energy": "S 98%", "motion": "stretches Au–S symmetrically"}]}}, "ground_state": {"method": "r²SCAN+rVV10", "program": "dft", "energy_above_hull_meV_per_atom": 112, "magnetic_order": "none"}, "notes_on_the_results": {"notes": ["The second strongest line, at 204 cm⁻¹, is 94% as strong as the strongest, so a small error could make them change places. No line or strength counts as a value, since the structure is unstable.", "The Born charges, as means over directions and each element's atoms, are 4.36 for Y, 0.33 for Au, 3.88 for Sn, −3.46 for Se and −2.55 for S. A line's dipole needn't follow from the mean Born charges, since their principal values run from 3.44 to 5.31 for Y, from −0.67 to 1.95 for Au and from −3.37 to −2.09 for S.", "An imaginary frequency means that in r²SCAN+rVV10 the crystal would distort along that vibration. Moving the atoms along the vibration at 52i cm⁻¹ would lower the space group to Cmc2_1.", "The remaining notes are on the crystal's structure and ground state.", "At its size, the gap in r²SCAN+rVV10 is typically 20 to 40% too narrow, by our tests, and can be under half the real one."]}, "run_times": {"this_property": ["r²SCAN+rVV10 finite-difference Γ-point phonons with their ground state (12 atoms, 96 k-points): 48 s on 16 vCPUs (AMD EPYC).", "r²SCAN DFPT permittivity and Born charges with their ground state (12 atoms, 96 k-points, 324-point k-mesh for the density and further k-points of its own for the field's response): 2.5 min on 16 vCPUs (Intel Xeon).", "Together these used 53 vCPU-minutes."]}}